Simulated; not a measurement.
{"formula": "Y2Rh6P", "space_group": "Fm-3m", "property": "Bader charges", "method": {"name": "r²SCAN, with Bader's analysis of the density", "program": "our DFT code", "known_error": "In our tests on over 100 crystals, our DFT code's and VASP's mean charges of an element differed by 0.01 e in the median, and by about 0.3 e at most, in perchlorates, where our DFT code's match a calculation with all the electrons."}, "notes": ["A Bader charge is not an oxidation state: in a salt it's usually smaller, and in an alloy it also counts how the atoms share the space.", "Our own script averages the atoms' charges, and gives any maximum of the density on a bond between two like atoms of a non-metal or metalloid to those atoms.", "Electrons between the atoms, as in an electride, count as an atom's unless the density has a maximum there."], "values": {"mean_charges_e": {"Y": 1.74, "Rh": -0.59, "P": 0.08}, "mean_basin_volumes_Å3": {"Y": 13.4, "Rh": 18.0, "P": 11.0}}, "structure": {"cell": {"a": 8.356}, "sites": [["Y", "8c", 0.25, 0.25, 0.25], ["Rh", "24e", 0.2665, 0, 0], ["P", "4a", 0, 0, 0]], "relaxed_in": "r²SCAN", "starting_structure": "a calculated one from the Alexandria database"}, "ground_state": {"method": "r²SCAN", "program": "our DFT code", "energy_above_hull_meV_per_atom": 0, "magnetic_order": "none"}, "run_times": {"this_property": ["Our DFT code, r²SCAN single point with Bader charges (9 atoms, 9×9×9 k-mesh): 18 s on 4 vCPUs (AMD EPYC)."]}}